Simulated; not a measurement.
{"formula": "Ta4Ru5Ge", "space_group": "P4/mmm", "property": "Bader charges", "method": {"name": "r²SCAN, with Bader's analysis of the density", "program": "our DFT code", "known_error": "In our tests on over 100 crystals, our DFT code's and VASP's mean charges of an element differed by 0.01 e in the median, and by about 0.3 e at most, in perchlorates, where our DFT code's match a calculation with all the electrons."}, "notes": ["Sites are numbered by element in the order of the structure's list, and are given only where an element's atoms differ by 0.05 e or more.", "A Bader charge is not an oxidation state: in a salt it's usually smaller, and in an alloy it also counts how the atoms share the space.", "Our own script averages the atoms' charges, and gives any maximum of the density on a bond between two like atoms of a non-metal or metalloid to those atoms.", "Electrons between the atoms, as in an electride, count as an atom's unless the density has a maximum there.", "The values leave out spin–orbit coupling."], "values": {"mean_charges_e": {"Ta": 1.21, "Ru": -1.02, "Ge": 0.27}, "charges_of_unlike_sites_e": {"Ta1": 1.18, "Ta2": 1.24, "Ru1": -1.18, "Ru2": -1.19, "Ru3": -0.77}, "mean_basin_volumes_Å3": {"Ta": 13.4, "Ru": 17.4, "Ge": 12.6}}, "structure": {"cell": {"a": 3.042, "c": 16.524}, "sites": [["Ta", "2g", 0, 0, 0.1037], ["Ta", "2g", 0, 0, 0.3076], ["Ru", "1c", 0.5, 0.5, 0], ["Ru", "2h", 0.5, 0.5, 0.2106], ["Ru", "2h", 0.5, 0.5, 0.4106], ["Ge", "1b", 0, 0, 0.5]], "relaxed_in": "r²SCAN", "starting_structure": "a calculated one from the Alexandria database"}, "ground_state": {"method": "r²SCAN", "program": "our DFT code", "energy_above_hull_meV_per_atom": 93, "magnetic_order": "none"}, "run_times": {"this_property": ["Our DFT code, r²SCAN single point with Bader charges (10 atoms, 576 k-points): 21 s on 4 vCPUs (AMD EPYC)."]}}